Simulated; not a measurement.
{"material": "amorphous Al₀.₈P₀.₂O₁.₇ on Ge₇Sn", "family": "amorphous insulators on silicon, germanium and other cubic channels", "design": {"channel": "Ge7Sn", "host": "Al", "guest": "P", "share": 0.2, "nitrogen": 0}, "what": "one cell of amorphous Al₀.₈P₀.₂O₁.₇", "formula": "Al35O75P9", "method": "Quenched from the melt with the learned potential PET-MAD, which also gave the vibrations, and relaxed with its cell in r²SCAN (our DFT code). The gap with vibrations is from one snapshot, so its difference from the gap at rest is noisy. A gap is at Γ. It passes over one filled level for every 20 anions, and up to as many empty ones that are spread over fewer than ten atoms. Our DFT code is version 0.2.0, and VASP is version 6.6.1, in our patched build r10. PET-MAD gives forces in two ways, as the gradient of its energy and by a quicker direct prediction, which needn't agree with it. This cell was quenched with the gradient, and the glasses in the method's own check against measurements with the direct forces. The optical permittivity is from r²SCAN in VASP.", "check_against_measurements": {"summary": "This method failed its check, against internal photoemission from one group on 12 channels and photoemission from seven groups on silicon. Between channels, a change in the insulator's conduction edge over the channel's valence edge was 0.68 eV off (root mean square), where 0.5 was allowed and predicting no change gives 0.70. A change of insulator was 0.69 eV off for electrons, against 0.64, and 0.87 for holes, against 0.92. Without silica, both were about twice as far off as predicting no change. Against internal photoemission, the conduction edges of insulators other than silica lay 0.5 eV too low on silicon, on average, and 0.5 eV too high on germanium. Barriers for holes were 0.7 eV too high on average, and Al₂O₃'s and HfO₂'s on silicon 0.9 to 2.3 eV too high. Nine of the alloy channels weren't compared, SiGe among them. The channel's gap, which the barrier for electrons subtracts, is unchecked, as are the density, the permittivity and the bonds.", "properties": {}}, "caveats": ["By our own rule, a cell is partly crystallised if its cations' strongest Bragg peak is over half a perfect crystal's. Glassy ones have 0.15 to 0.4 of it, and some lie between.", "The hybrid's gaps of these glasses can miss those of real films by about 2 eV either way. Silica's is 9.9 eV against a measured 8.9 (Afanas'ev and Stesmans, 2000)."], "quench_ps": 13.8, "partly_crystallised": false, "density_g_cm3": 2.573, "optical_permittivity_zz": 2.392, "gap_ev": {"r2scan": 4.869, "hse06": 5.955, "dielectric_dependent_pbe0": 8.412, "dielectric_dependent_pbe0_with_vibrations": 8.121}, "cations": {"Al": {"anions_around": 4.4, "median_bond_angstrom": 1.795}, "P": {"anions_around": 4.0, "median_bond_angstrom": 1.528}}, "largest_force_left_ev_angstrom": 0.033, "structure_from_learned_potential": {"lattice_angstrom": [[11.611, 0.0, 0.0], [0.0, 11.611, 0.0], [0.0, 0.0, 11.611]], "sites_fractional": [["O", 0.332, 0.758, 0.1465], ["O", 0.4937, 0.1797, 0.3783], ["O", 0.6068, 0.5189, 0.0209], ["O", 0.7976, 0.3798, 0.7057], ["Al", 0.6398, 0.1121, 0.0638], ["O", 0.2491, 0.3678, 0.9234], ["Al", 0.8403, 0.4246, 0.5677], ["O", 0.4967, 0.7706, 0.7473], ["Al", 0.3305, 0.2806, 0.042], ["O", 0.5033, 0.7066, 0.3158], ["O", 0.69, 0.3455, 0.8867], ["O", 0.727, 0.8667, 0.9318], ["Al", 0.9947, 0.8815, 0.4709], ["O", 0.9934, 0.1299, 0.6765], ["Al", 0.236, 0.2437, 0.2526], ["O", 0.0687, 0.9523, 0.7755], ["Al", 0.3475, 0.0779, 0.6427], ["Al", 0.0968, 0.1062, 0.7803], ["Al", 0.4772, 0.9633, 0.2045], ["Al", 0.6349, 0.6947, 0.4137], ["P", 0.1252, 0.6195, 0.9009], ["O", 0.3769, 0.9151, 0.8567], ["P", 0.3884, 0.8467, 0.7434], ["Al", 0.1301, 0.402, 0.0224], ["O", 0.3649, 0.9872, 0.1001], ["Al", 0.0546, 0.1799, 0.054], ["P", 0.9144, 0.4039, 0.1503], ["O", 0.8895, 0.3363, 0.2595], ["Al", 0.5317, 0.236, 0.2346], ["O", 0.7735, 0.0449, 0.0409], ["O", 0.9498, 0.9296, 0.3238], ["Al", 0.9547, 0.1576, 0.5343], ["O", 0.7269, 0.393, 0.4728], ["O", 0.9954, 0.0902, 0.1507], ["O", 0.601, 0.3613, 0.2956], ["O", 0.0007, 0.1689, 0.3905], ["Al", 0.0314, 0.5965, 0.4998], ["Al", 0.0656, 0.8708, 0.9053], ["O", 0.5686, 0.0826, 0.1944], ["O", 0.6778, 0.2002, 0.737], ["O", 0.0509, 0.7217, 0.8647], ["O", 0.1381, 0.9399, 0.4693], ["Al", 0.1116, 0.4933, 0.2643], ["Al", 0.5827, 0.0969, 0.7913], ["O", 0.3293, 0.097, 0.491], ["O", 0.9271, 0.8149, 0.6045], ["O", 0.1219, 0.3403, 0.2884], ["O", 0.3035, 0.286, 0.3881], ["O", 0.3838, 0.2457, 0.1828], ["O", 0.1879, 0.2504, 0.096], ["O", 0.552, 0.8496, 0.1426], ["Al", 0.1723, 0.7539, 0.3585], ["P", 0.4772, 0.5082, 0.0121], ["O", 0.7468, 0.7699, 0.7435], ["O", 0.7493, 0.7837, 0.3738], ["O", 0.5204, 0.4515, 0.4758], ["O", 0.8026, 0.851, 0.1327], ["O", 0.058, 0.5133, 0.9405], ["O", 0.0351, 0.7336, 0.4228], ["O", 0.8969, 0.5723, 0.5789], ["P", 0.8156, 0.9217, 0.023], ["Al", 0.4033, 0.0281, 0.9583], ["O", 0.1926, 0.0984, 0.2883], ["O", 0.6312, 0.2585, 0.0996], ["P", 0.3914, 0.2149, 0.4503], ["O", 0.4296, 0.5808, 0.1156], ["Al", 0.0356, 0.0611, 0.2884], ["O", 0.424, 0.5549, 0.9014], ["O", 0.2934, 0.7449, 0.4592], ["O", 0.5546, 0.073, 0.9429], ["O", 0.2867, 0.7695, 0.7123], ["O", 0.3989, 0.9333, 0.3379], ["O", 0.1671, 0.9049, 0.0045], ["O", 0.2034, 0.5775, 0.8011], ["O", 0.0235, 0.487, 0.3964], ["O", 0.9137, 0.0085, 0.5302], ["Al", 0.6797, 0.3837, 0.0301], ["Al", 0.8191, 0.7044, 0.618], ["Al", 0.4602, 0.4175, 0.6156], ["Al", 0.2489, 0.884, 0.1234], ["O", 0.3606, 0.3764, 0.7364], ["O", 0.2108, 0.4736, 0.1314], ["Al", 0.2815, 0.6625, 0.5979], ["Al", 0.5396, 0.6841, 0.6288], ["O", 0.2043, 0.6602, 0.9985], ["Al", 0.4247, 0.7986, 0.4077], ["O", 0.419, 0.5805, 0.6266], ["Al", 0.947, 0.9657, 0.6748], ["O", 0.0726, 0.1628, 0.911], ["O", 0.4226, 0.2702, 0.5644], ["O", 0.5848, 0.3966, 0.7042], ["Al", 0.2625, 0.6191, 0.1329], ["P", 0.7333, 0.8885, 0.7956], ["O", 0.9352, 0.3143, 0.5228], ["Al", 0.9953, 0.3282, 0.3763], ["O", 0.8065, 0.4342, 0.0856], ["O", 0.1865, 0.6295, 0.2701], ["P", 0.6866, 0.3321, 0.7565], ["O", 0.6635, 0.5569, 0.3524], ["O", 0.235, 0.1454, 0.7231], ["O", 0.8339, 0.9679, 0.7748], ["O", 0.3495, 0.1699, 0.9381], ["Al", 0.4781, 0.7254, 0.17], ["O", 0.9856, 0.5117, 0.1723], ["O", 0.1901, 0.8771, 0.2666], ["O", 0.9918, 0.3292, 0.0632], ["Al", 0.3338, 0.2375, 0.8007], ["O", 0.5296, 0.7774, 0.5101], ["Al", 0.8321, 0.8523, 0.2781], ["Al", 0.3099, 0.4783, 0.8334], ["O", 0.6269, 0.9551, 0.7577], ["O", 0.3935, 0.936, 0.6446], ["O", 0.9338, 0.9098, 0.9748], ["P", 0.6272, 0.4393, 0.3988], ["O", 0.4476, 0.1396, 0.7416], ["O", 0.1591, 0.5893, 0.5717], ["O", 0.68, 0.6501, 0.5726], ["O", 0.4483, 0.3815, 0.0225], ["Al", 0.2486, 0.9874, 0.3759]]}, "structure_after_r2scan": {"lattice_angstrom": [[11.709, -0.121, 0.061], [-0.121, 11.296, -0.008], [0.061, -0.008, 11.823]], "sites_fractional": [["O", 0.3335, 0.7604, 0.1507], ["O", 0.4852, 0.18, 0.3751], ["O", 0.6081, 0.5273, 0.0253], ["O", 0.7956, 0.3823, 0.7024], ["Al", 0.6372, 0.1133, 0.0643], ["O", 0.2547, 0.3679, 0.9232], ["Al", 0.8359, 0.4175, 0.5637], ["O", 0.4932, 0.775, 0.7393], ["Al", 0.3324, 0.2799, 0.0442], ["O", 0.5029, 0.7031, 0.3136], ["O", 0.6889, 0.3641, 0.8832], ["O", 0.733, 0.8652, 0.9329], ["Al", 0.9896, 0.8749, 0.4701], ["O", 0.005, 0.1292, 0.6713], ["Al", 0.2368, 0.2483, 0.2522], ["O", 0.0704, 0.951, 0.7773], ["Al", 0.3588, 0.1011, 0.6397], ["Al", 0.102, 0.109, 0.7785], ["Al", 0.4748, 0.9628, 0.2029], ["Al", 0.6321, 0.6996, 0.4138], ["P", 0.1294, 0.6214, 0.9072], ["O", 0.3741, 0.9139, 0.8533], ["P", 0.3881, 0.8543, 0.7363], ["Al", 0.1335, 0.3967, 0.0225], ["O", 0.3658, 0.9878, 0.1008], ["Al", 0.0591, 0.1706, 0.0521], ["P", 0.9165, 0.3977, 0.1491], ["O", 0.8896, 0.3278, 0.2563], ["Al", 0.5288, 0.2386, 0.2331], ["O", 0.7725, 0.0519, 0.0386], ["O", 0.9496, 0.9258, 0.325], ["Al", 0.9607, 0.1531, 0.5328], ["O", 0.723, 0.3838, 0.4723], ["O", 0.0006, 0.082, 0.1518], ["O", 0.6019, 0.3606, 0.2965], ["O", 0.0056, 0.1619, 0.3904], ["Al", 0.0277, 0.5912, 0.5015], ["Al", 0.0668, 0.8767, 0.9095], ["O", 0.5671, 0.0858, 0.1949], ["O", 0.6802, 0.1999, 0.7488], ["O", 0.053, 0.7228, 0.8741], ["O", 0.1376, 0.9246, 0.4604], ["Al", 0.1084, 0.4936, 0.2648], ["Al", 0.5807, 0.0956, 0.7993], ["O", 0.3193, 0.0924, 0.4867], ["O", 0.9285, 0.8081, 0.6072], ["O", 0.1201, 0.3381, 0.287], ["O", 0.3019, 0.2931, 0.3893], ["O", 0.3827, 0.253, 0.1841], ["O", 0.1896, 0.2474, 0.0955], ["O", 0.5524, 0.8508, 0.1407], ["Al", 0.1659, 0.7587, 0.3615], ["P", 0.48, 0.5112, 0.0109], ["O", 0.7483, 0.7639, 0.7486], ["O", 0.7425, 0.7936, 0.3699], ["O", 0.5184, 0.44, 0.4781], ["O", 0.8044, 0.8564, 0.1318], ["O", 0.0632, 0.509, 0.9423], ["O", 0.0289, 0.7263, 0.4218], ["O", 0.8914, 0.5678, 0.5759], ["P", 0.8175, 0.9267, 0.0224], ["Al", 0.4008, 0.0233, 0.9591], ["O", 0.1962, 0.0997, 0.2886], ["O", 0.6284, 0.264, 0.0957], ["P", 0.3832, 0.2122, 0.446], ["O", 0.4272, 0.579, 0.1136], ["Al", 0.0417, 0.0546, 0.2865], ["O", 0.4308, 0.5611, 0.9022], ["O", 0.2904, 0.7399, 0.4547], ["O", 0.5518, 0.0698, 0.9475], ["O", 0.2866, 0.777, 0.6988], ["O", 0.3964, 0.9317, 0.3342], ["O", 0.1685, 0.9123, 0.0064], ["O", 0.2098, 0.585, 0.8088], ["O", 0.0208, 0.4832, 0.3955], ["O", 0.9166, 0.0025, 0.5328], ["Al", 0.6822, 0.3905, 0.0272], ["Al", 0.8159, 0.6996, 0.6218], ["Al", 0.4591, 0.4143, 0.618], ["Al", 0.2469, 0.8851, 0.1237], ["O", 0.3623, 0.3793, 0.738], ["O", 0.2098, 0.4715, 0.1318], ["Al", 0.2778, 0.6615, 0.5928], ["Al", 0.5357, 0.6876, 0.6239], ["O", 0.2052, 0.6638, 0.0047], ["Al", 0.4214, 0.7942, 0.4027], ["O", 0.4151, 0.5795, 0.6217], ["Al", 0.9528, 0.961, 0.6755], ["O", 0.0758, 0.1633, 0.9096], ["O", 0.4137, 0.2556, 0.5669], ["O", 0.5844, 0.3947, 0.7013], ["Al", 0.2614, 0.6198, 0.1363], ["P", 0.7379, 0.8867, 0.7988], ["O", 0.9301, 0.3077, 0.5182], ["Al", 0.9926, 0.3225, 0.373], ["O", 0.8114, 0.4296, 0.0842], ["O", 0.1842, 0.6316, 0.2708], ["P", 0.6856, 0.3363, 0.7576], ["O", 0.6639, 0.5572, 0.3617], ["O", 0.2405, 0.1511, 0.7255], ["O", 0.839, 0.9674, 0.7732], ["O", 0.3474, 0.1664, 0.943], ["Al", 0.478, 0.7236, 0.1706], ["O", 0.9867, 0.5097, 0.1731], ["O", 0.1854, 0.8786, 0.262], ["O", 0.9943, 0.3225, 0.0647], ["Al", 0.3335, 0.241, 0.8118], ["O", 0.5242, 0.7786, 0.5047], ["Al", 0.8288, 0.8577, 0.275], ["Al", 0.3157, 0.4844, 0.8345], ["O", 0.6321, 0.9538, 0.7656], ["O", 0.401, 0.9526, 0.6465], ["O", 0.9352, 0.9186, 0.9746], ["P", 0.6259, 0.4347, 0.4023], ["O", 0.4516, 0.1498, 0.7525], ["O", 0.1524, 0.5869, 0.5756], ["O", 0.6764, 0.6566, 0.5718], ["O", 0.4513, 0.3801, 0.0154], ["Al", 0.2494, 0.9866, 0.3747]]}, "run_times": ["r²SCAN and HSE06 on the channel's crystal in our DFT code (8 atoms): 55 s on 16 vCPUs (Intel Xeon).", "melt and quench of the insulator on the channel with PET-MAD, 10 runs (255 atoms): 953 to 1,675 s each on 16 vCPUs (AMD EPYC).", "r²SCAN relaxation of the stack in our DFT code, 10 runs (255 atoms): 288 to 843 s each on 16 vCPUs (AMD EPYC, Intel Xeon).", "melt, quench and vibrations of the glass with PET-MAD, on its energy's gradient, 6 runs (119 atoms): 1,978 to 2,913 s each on 4 vCPUs (Intel Xeon).", "r²SCAN relaxation of the glass in our DFT code, 6 runs (119 atoms): 115 to 256 s each on 16 vCPUs (AMD EPYC).", "levels of the glass in our DFT code, once with HSE06 and twice with dielectric-dependent PBE0, 6 runs (119 atoms): 164 to 231 s each on 16 vCPUs (AMD EPYC)."]}